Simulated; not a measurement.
{"formula": "Pd4AuIn3", "space_group": "P4/mmm", "property": "Bader charges", "method": {"name": "r²SCAN, with Bader's analysis of the density", "program": "our DFT code", "known_error": "In our tests on over 100 crystals, our DFT code's and VASP's mean charges of an element differed by 0.01 e in the median, and by about 0.3 e at most, in perchlorates, where our DFT code's match a calculation with all the electrons."}, "notes": ["Sites are numbered by element in the order of the structure's list, and are given only where an element's atoms differ by 0.05 e or more.", "A Bader charge is not an oxidation state: in a salt it's usually smaller, and in an alloy it also counts how the atoms share the space.", "Our own script averages the atoms' charges, and gives any maximum of the density on a bond between two like atoms of a non-metal or metalloid to those atoms.", "Electrons between the atoms, as in an electride, count as an atom's unless the density has a maximum there.", "The values leave out spin–orbit coupling."], "values": {"mean_charges_e": {"Pd": -0.44, "Au": -0.36, "In": 0.71}, "charges_of_unlike_sites_e": {"In1": 0.71, "In2": 0.74, "In3": 0.67}, "mean_basin_volumes_Å3": {"Pd": 17.5, "Au": 19.3, "In": 15.7}}, "structure": {"cell": {"a": 4.516, "c": 6.685}, "sites": [["Pd", "4i", 0, 0.5, 0.2563], ["Au", "1a", 0, 0, 0], ["In", "1b", 0, 0, 0.5], ["In", "1c", 0.5, 0.5, 0], ["In", "1d", 0.5, 0.5, 0.5]], "relaxed_in": "r²SCAN", "starting_structure": "a calculated one from the Alexandria database"}, "ground_state": {"method": "r²SCAN", "program": "our DFT code", "energy_above_hull_meV_per_atom": 16, "magnetic_order": "none"}, "notes_on_the_results": {"notes": ["The remaining notes are on the crystal's structure and ground state.", "The crystal's relaxation began in space group Pmma with 16 atoms in the primitive cell, and ended within 0.03 Å of the higher symmetry of space group P4/mmm."]}, "run_times": {"this_property": ["Our DFT code, r²SCAN single point with Bader charges (8 atoms, 640 k-points): 26 s on 4 vCPUs (Intel Xeon)."]}}